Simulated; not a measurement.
{"formula": "InPaBr6", "space_group": "C2/m", "property": "effective masses", "method": {"name": "r²SCAN+rVV10 without spin–orbit coupling or phonons, as the bare bands' conductivity masses, averaged over each edge's carriers at 300 K", "program": "The DFT code and BoltzTraP2 26.3.1"}, "notes": ["A carrier's mass is the harmonic mean over directions.", "The distance to the next band is the least at one k-point, among the states within 0.1 eV of the edge.", "A density-of-states mass gives the effective density of states at 300 K, and can lie under the conductivity mass where a band isn't parabolic.", "Values are capped at 50 mₑ. A heavier mass is only rough, and the interpolation's noise can make it far too light.", "In reality an actinide's 5f bands are much changed by spin–orbit coupling and by correlation, which are left out, so the figures for any edge that is made of them are only a rough guide.", "Coordinates of k are in the reciprocal axes of the conventional cell.", "The remaining notes are on the crystal's structure and ground state.", "Few compounds of Pa have been made, so a missing competing phase is likelier than usual.", "Where empty 5f levels set the gap, that in r²SCAN+rVV10 can be far narrower than a hybrid functional's, and we haven't tested it against measurement.", "With spin–orbit coupling a gap in r²SCAN+rVV10 is usually too narrow, so it needn't be nearer the real one than the gap without."], "caution": "Some of these results are doubtful; see the notes after them.", "values": {"electron_mass_mₑ": "over 50", "electron_masses_by_direction_mₑ": {"at 18° from the normal to the ab plane": "over 50", "at 18° from a": "over 50", "along b": "over 50"}, "electron_mass_within_layers_mₑ": "over 50", "electron_density_of_states_mass_mₑ": 34, "effective_density_of_conduction_states_at_300_K_per_cm3": 4.9e+21, "conduction_bottom_at": "zone-boundary point k = (0.5, 0.5, −0.5)", "distance_to_the_next_conduction_band_eV": 0.12, "hole_mass_mₑ": 1.0, "hole_masses_by_direction_mₑ": {"at 9° from the normal to the bc plane": 0.58, "at 9° from c": 0.86, "along b": 19}, "hole_mass_within_layers_mₑ": 0.69, "hole_density_of_states_mass_mₑ": 2.0, "effective_density_of_valence_states_at_300_K_per_cm3": 6.9e+19, "valence_top_at": "zone-boundary point k = (0, 1, 0.5)", "distance_to_the_next_valence_band_eV": 0.73}, "structure": {"cell": {"a": 7.71, "b": 11.207, "c": 7.012, "beta": 104.66}, "sites": [["In", "2a", 0, 0, 0], ["Pa", "2d", 0, 0.5, 0.5], ["Br", "4i", 0.2302, 0, 0.6812], ["Br", "8j", 0.1766, 0.331, 0.7532]], "relaxed_in": "r²SCAN+rVV10", "starting_structure": "a calculated one from the Alexandria database"}, "ground_state": {"method": "r²SCAN+rVV10", "program": "dft", "energy_above_hull_meV_per_atom": 32, "magnetic_order": "none"}, "notes_on_the_results": {"notes": ["The conduction band comes within 0.02 eV of its bottom at the zone-boundary point k = (0, 1, 0.5) too.", "Electrons, whose edge lies at the zone-boundary point k = (0.5, 0.5, −0.5): 350 mₑ at 18° from the normal to the ab plane, 700 at 18° from a and 870 along b, with a harmonic mean of 560. Within the layers the mass runs from 350 mₑ at 18° from the normal to the ab plane to 700 at 18° from a, with a harmonic mean of 470. Their band comes within 0.02 eV of that edge at the zone-boundary point k = (0, 1, 0.5), where the gap counts as direct. Their density-of-states mass, with all bands and valleys, is 33.6 mₑ. At the edge's own wavevector, the next band lies 0.26 eV higher. Among the states within 0.1 eV of the edge, that vertical distance falls to about 0.12 eV.", "HSE06 puts the conduction bottom at Γ, so the electrons' masses may differ from these.", "With spin–orbit coupling the conduction bottom is at Γ, so the electrons' masses may differ from these."], "on_the_method": {"known_error": "We have no test on bands as narrow as its electrons', whose masses depend strongly on the functional, and whose real carriers often hop as small polarons."}}, "run_times": {"this_property": ["r²SCAN+rVV10 single point with band energies, 5 runs (8 atoms, 36 k-points): from 5 s (bands at 60 k-points) to 20 s (bands at 320 k-points) on 16 vCPUs (Intel Xeon), summing to 67 s.", "r²SCAN+rVV10 single point with band energies (8 atoms, 36 k-points, bands at 1 k-point): 8 s on 4 vCPUs (Intel Xeon).", "BoltzTraP2, band interpolation and Boltzmann transport (8 atoms, 6 bands, 571 irreducible k-points): 9 s on 4 vCPUs (Intel Xeon).", "Together these used 19 vCPU-minutes."]}}